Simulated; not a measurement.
{"formula": "MnCrF4", "space_group": "P2_1/c", "property": "phonon spectrum", "method": {"name": "harmonic phonons by finite displacements in r²SCAN+U", "program": "The DFT code for the forces and phonopy 4.13 for the interpolation, with our own scripts for the force constants and sums", "known_error": "In our tests of r²SCAN on magnetic insulators, mostly with a U, the highest optical frequency at Γ, without any longitudinal shift, was typically 1% from the measured one and at worst 35% (17 crystals), and the entropy, which lacks the spins' part, up to 22% too low (4)."}, "notes": ["The force constants are from frozen waves at 8 distinct wavevectors, on a superlattice that is at least 9 Å across.", "The LO–TO splitting is from Born charges and ε∞ found by perturbation theory with PBEsol+U, on the crystal as relaxed in PBEsol+U, with a U of 2.8 eV on Cr and 3.9 eV on Mn, so the longitudinal modes and the highest frequency are less sure than the rest.", "The optical frequencies at Γ are without the shift of the longitudinal modes.", "On a superlattice under 10 Å across the displacements may be off by 5% or more, since it has few of the long waves on which they rest.", "The sums over the modes are given whether or not the crystal survives to each temperature, and leave out anharmonicity, thermal expansion and the spins' part.", "An instability between the calculated wavevectors could be missed, as could a weak one to a uniform strain.", "The Debye temperature is that of a Debye spectrum with the same mean frequency, and can lie far from the usual one, which rests on the sound waves.", "The dispersion's lines are in the reciprocal axes of the conventional cell, and run from Γ up to the wave that doubles the primitive cell. A point with * is interpolated, which is least sure for the lowest branches, and can make a real mode imaginary. At ζ = 0 the longitudinal modes have their shift for that direction. On a superlattice under 10 Å across, a low mode with * can be off by half or more, as one was in our test of HfVGe.", "Wavevectors q are in the reciprocal axes of the conventional cell.", "The remaining notes are on the crystal's structure and ground state.", "In our tests on five chlorides and bromides, the gap in r²SCAN with a U was up to 1.5 eV too narrow. We have tested no fluoride, whose gap may be several eV too narrow.", "r²SCAN+U can choose the wrong magnetic order, or give one to a crystal that really has none."], "caution": "The crystal's structure or ground state is in some doubt; see the notes after the results.", "values": {"has_imaginary_modes": false, "highest_frequency_cm-1": 581, "optical_frequencies_at_gamma_cm-1": [48, 75, 83, 118, 124, 134, 155, 158, 162, 171, 182, 186, 198, 210, 221, 222, 234, 255, 260, 278, 311, 316, 330, 338, 355, 358, 361, 398, 405, 482, 508, 510, 513], "highest_longitudinal_frequency_at_gamma_cm-1": 581, "frequencies_at_zone_boundary_cm-1": {"q = (0, 1/2, 0)": [59, 59, 85, 85, 85, 85, 126, 126, 141, 141, 169, 169, 186, 186, 197, 197, 210, 210, 245, 245, 262, 262, 287, 287, 302, 302, 345, 345, 353, 353, 411, 411, 498, 498, 552, 552], "q = (0, 0, 1/2)": [59, 59, 74, 74, 85, 85, 138, 138, 152, 152, 167, 167, 185, 185, 188, 188, 210, 210, 234, 234, 247, 247, 291, 291, 315, 315, 342, 342, 389, 389, 433, 433, 493, 493, 521, 521], "q = (1/2, 1/2, 1/2)": [62, 62, 91, 91, 96, 96, 114, 114, 135, 135, 153, 153, 154, 154, 181, 181, 222, 222, 234, 234, 278, 278, 283, 283, 326, 326, 354, 354, 395, 395, 404, 404, 504, 504, 510, 510], "q = (1/2, 0, 0)": [76, 80, 85, 92, 94, 104, 120, 146, 156, 166, 169, 171, 172, 178, 183, 184, 204, 222, 225, 241, 266, 273, 277, 281, 286, 313, 319, 347, 355, 395, 400, 440, 505, 519, 526, 556], "q = (0, 1/2, 1/2)": [81, 81, 87, 87, 91, 91, 119, 119, 124, 124, 167, 167, 188, 188, 194, 194, 231, 231, 236, 236, 274, 274, 279, 279, 311, 311, 328, 328, 361, 361, 414, 414, 509, 509, 532, 532], "q = (1/2, 1/2, 0)": [81, 81, 96, 96, 105, 105, 130, 130, 131, 131, 154, 154, 164, 164, 185, 185, 222, 222, 239, 239, 254, 254, 290, 290, 308, 308, 346, 346, 395, 395, 416, 416, 501, 501, 520, 520], "q = (1/2, 0, 1/2)": [85, 85, 94, 94, 119, 119, 130, 130, 141, 141, 158, 158, 176, 176, 185, 185, 216, 216, 237, 237, 260, 260, 286, 286, 317, 317, 336, 336, 364, 364, 416, 416, 498, 498, 551, 551]}, "dispersion_cm-1": {"(ζ, 0, 0)": {"ζ = 0": [0, 0, 0, 48, 75, 84, 118, 124, 134, 155, 158, 163, 171, 182, 186, 198, 210, 222, 233, 234, 255, 260, 281, 311, 318, 330, 351, 355, 358, 361, 405, 462, 482, 508, 513, 571], "ζ = 1/4*": [43, 53, 67, 89, 95, 101, 115, 118, 135, 154, 161, 164, 175, 177, 186, 200, 218, 227, 234, 241, 251, 251, 274, 305, 308, 324, 329, 350, 359, 381, 400, 453, 500, 505, 521, 565], "ζ = 1/2": [76, 80, 85, 92, 94, 104, 120, 146, 156, 166, 169, 171, 172, 178, 183, 184, 204, 222, 225, 241, 266, 273, 277, 281, 286, 313, 319, 347, 355, 395, 400, 440, 505, 519, 526, 556]}, "(0, ζ, 0)": {"ζ = 0": [0, 0, 0, 48, 76, 83, 118, 134, 136, 155, 162, 162, 172, 181, 198, 206, 214, 221, 222, 234, 255, 260, 278, 311, 316, 338, 345, 358, 361, 368, 398, 430, 482, 510, 513, 576], "ζ = 1/4*": [44, 62, 66, 71, 73, 79, 113, 123, 141, 146, 167, 173, 178, 186, 188, 201, 212, 216, 235, 245, 249, 269, 275, 304, 310, 324, 338, 353, 356, 365, 403, 421, 490, 500, 532, 569], "ζ = 1/2": [59, 59, 85, 85, 85, 85, 126, 126, 141, 141, 169, 169, 186, 186, 197, 197, 210, 210, 245, 245, 262, 262, 287, 287, 302, 302, 345, 345, 353, 353, 411, 411, 498, 498, 552, 552]}, "(0, 0, ζ)": {"ζ = 0": [0, 0, 0, 48, 75, 84, 118, 124, 145, 155, 158, 164, 171, 186, 193, 198, 210, 222, 234, 234, 255, 260, 279, 311, 330, 332, 355, 358, 361, 392, 405, 444, 482, 508, 513, 520], "ζ = 1/4*": [33, 41, 61, 73, 80, 88, 107, 139, 140, 159, 159, 172, 174, 185, 191, 195, 205, 223, 237, 239, 243, 255, 278, 307, 323, 324, 337, 354, 379, 393, 416, 442, 486, 501, 519, 521], "ζ = 1/2": [59, 59, 74, 74, 85, 85, 138, 138, 152, 152, 167, 167, 185, 185, 188, 188, 210, 210, 234, 234, 247, 247, 291, 291, 315, 315, 342, 342, 389, 389, 433, 433, 493, 493, 521, 521]}}, "density_of_states": {"bin_width_cm-1": 40, "percent_of_modes": [0, 6, 13, 11, 13, 10, 9, 9, 8, 5, 5, 1, 6, 4, 0]}, "mean_frequency_cm-1": 251, "mean_frequency_by_element_cm-1": {"Mn": 198, "Cr": 236, "F": 269}, "debye_temperature_of_the_mean_frequency_K": 482, "widest_gap_cm-1": 0, "zero_point_energy_meV_per_atom": 46.8, "vibrational_free_energy_meV_per_atom": {"50 K": 46, "100 K": 44, "200 K": 31, "298 K": 8, "600 K": -101, "1000 K": -304}, "vibrational_entropy_J_per_K_mol_atoms": {"50 K": 2.1, "100 K": 7.4, "200 K": 17.9, "298 K": 26.0, "600 K": 42.1, "1000 K": 54.6}, "isochoric_heat_capacity_J_per_K_mol_atoms": {"50 K": 4.6, "100 K": 11.3, "200 K": 18.7, "298 K": 21.6, "600 K": 24.0, "1000 K": 24.6}, "isochoric_specific_heat_at_298_K_J_per_g_K": 0.709, "mean_on_site_force_constant_N_per_m": {"Mn": 160, "Cr": 233, "F": 102}, "rms_displacement_along_one_axis_at_298_K_Å": {"Mn": 0.096, "Cr": 0.097, "F": 0.128}, "rms_displacement_along_one_axis_at_0_K_Å": {"Mn": 0.046, "Cr": 0.046, "F": 0.068}, "rms_displacement_by_axis_at_298_K_Å": {"Mn": {"a": 0.093, "b": 0.1, "c": 0.099}, "Cr": {"a": 0.09, "b": 0.102, "c": 0.102}, "F": {"a": 0.124, "b": 0.136, "c": 0.133}}}, "structure": {"cell": {"a": 5.697, "b": 4.83, "c": 6.037, "beta": 109.39}, "sites": [["Mn", "2a", 0, 0, 0], ["Cr", "2d", 0.5, 0, 0.5], ["F", "4e", 0.1633, 0.186, 0.3437], ["F", "4e", 0.3364, 0.7068, 0.6189]], "relaxed_in": "r²SCAN+U (U = 1.7 eV on Mn and 1 eV on Cr)", "starting_structure": "a calculated one from the Alexandria database"}, "ground_state": {"method": "r²SCAN+U", "program": "dft", "energy_above_hull_meV_per_atom": 15, "magnetic_order": "antiferromagnetic"}, "notes_on_the_results": {"notes": ["The zone's boundary is listed only where a wave doubles the cell. The softest mode there has 56% of its kinetic energy on F, 25% on Cr and 19% on Mn. F moves furthest.", "The spectrum has no gap wider than 6 cm⁻¹.", "The forces are those of its calculated antiferromagnetic order at 0 K.", "The remaining notes are on the crystal's structure and ground state.", "The lowest calculated mixture of competing phases rests on the fitted energy of Cr, with which that metal's compounds are usually off by 0.1 eV for each of its atoms, and seldom by over 0.3. Alloys and other metal-rich compounds of Cr are left out in r²SCAN+U, and one of them might lower the mixture."]}, "run_times": {"this_property": ["r²SCAN+U single point, 91 runs (spin-polarised): from 15 s (12 atoms, 192 k-points) to 64 s (24 atoms, 96 k-points) on 16 vCPUs (AMD EPYC), summing to 63 min.", "PBEsol+U single point, 4 runs (12 atoms, spin-polarised): from 9 s (36 k-points, light settings) to 13 s (60 k-points) on 4 vCPUs (AMD EPYC), summing to 42 s.", "PBEsol+U single point (12 atoms, 240 k-points, spin-polarised): 16 s on 16 vCPUs (AMD EPYC).", "PBEsol+U search for the lowest filling of the orbitals, 2 runs (12 atoms, 3×3×3 k-mesh, spin-polarised, light settings): 9 to 10 s each on 4 vCPUs (AMD EPYC).", "PBEsol+U relaxation (12 atoms, 60 k-points, spin-polarised, 6 steps): 13 s on 16 vCPUs (AMD EPYC).", "PBEsol+U single point with band energies, 2 runs (12 atoms, 240 k-points, spin-polarised): 13 s (bands at 16 k-points) and 23 s (bands at 206 k-points) on 16 vCPUs (AMD EPYC).", "PBEsol+U DFPT permittivity and Born charges with their ground state (12 atoms, 100 k-points, further k-points of its own for the field's response, spin-polarised): 42 s on 16 vCPUs (AMD EPYC).", "phonopy, phonon spectrum and thermal properties from given force constants (12 atoms): 3 s on 4 vCPUs (AMD EPYC).", "phonopy, phonon density of states from given force constants (12 atoms): 2 s on 4 vCPUs (AMD EPYC).", "phonopy, phonon dispersion from given force constants (12 atoms): 2 s on 4 vCPUs (AMD EPYC).", "Together these used 17 vCPU-hours."]}}